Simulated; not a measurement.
{"series": "Capture at the levels of C_Al–Ca_Al in α-Al₂O₃", "what_changes": "the charge", "about": "These values are gathered from the members' own records, and the series may have further members that aren't given here. A pair of members is compared in the methods that have both. The methods disagree on it if two put it in opposite orders, each by more than any stated margin, and it's otherwise too close to tell if one is within that margin. Signs are counted likewise. A percentage is null where the mean size is within the margin. Agreement between methods doesn't show that they're right.", "quantities": [{"quantity": "the level above the valence band, in eV", "methods_and_checks": ["DFT, in supercells of 120 to 224 sites, with the screened hybrid HSE06, r²SCAN with 1/ε∞ of exact exchange (DD-r²SCAN), the middle-range hybrid HISS and plain r²SCAN. Each has its own band edges and its own curves, along the line between the two charges' minima. A small v is a vacancy. HSE06's levels passed their lab check, missing 55 measured ones, mostly in Si, Ge and GaN, by 0.13 eV on average (10% of the gap), while HISS's and r²SCAN's failed it. HSE06's differences within a host missed by 0.14 eV, nearly their own mean size, its only three in oxides were about 0.4 eV too shallow, and no gate oxide or silicon nitride was checked."], "members": [{"member": "(+3/+2)", "note": "Its own record has further notes. It's outside the gap in r²SCAN. The search for starts, in HSE06 or r²SCAN, met a state well under its own lowest C_Al–Ca_Al(+3), at this charge or another, in which the host had rearranged further or another defect had formed. That state wasn't taken as a start. The search for starts, in HSE06 or r²SCAN, met a state well under its own lowest C_Al–Ca_Al(+2), at this charge or another, in which the host had rearranged further or another defect had formed. That state wasn't taken as a start.", "HSE06": 0.14, "HISS": 0.55, "r²SCAN": -0.43}, {"member": "(0/-1)", "HSE06": 5.26, "DD-r²SCAN": 6.22, "HISS": 5.86, "r²SCAN": 4.32}, {"member": "(-2/-3)", "note": "Its own record has further notes. In C_Al–Ca_Al(-2), C has left its site. In C_Al–Ca_Al(-3), C has left its site.", "HSE06": 6.29, "DD-r²SCAN": 7.15, "HISS": 6.82, "r²SCAN": 5.42}]}, {"quantity": "the mean of the two charges' relaxation energies, in eV", "methods_and_checks": ["DFT, in supercells of 120 to 224 sites, with the screened hybrid HSE06, r²SCAN with 1/ε∞ of exact exchange (DD-r²SCAN), the middle-range hybrid HISS and plain r²SCAN. Each has its own band edges and its own curves, along the line between the two charges' minima. A small v is a vacancy. These missed their lab check: 20 in HSE06, mostly in GaN, were too large by 0.17 eV on average (53% of their mean), as an offset and not a factor, though changes within a host were good to 28%."], "members": [{"member": "(+3/+2)", "note": "Its own record has further notes. HSE06's and r²SCAN's rest on an extended curve.", "HSE06": 1.38, "DD-r²SCAN": 1.69, "HISS": 1.69, "r²SCAN": 0.75}, {"member": "(0/-1)", "HSE06": 1.99, "DD-r²SCAN": 2.18, "HISS": 2.13, "r²SCAN": 1.95}, {"member": "(-2/-3)", "note": "Its own record has further notes. In C_Al–Ca_Al(-2), C has left its site. In C_Al–Ca_Al(-3), C has left its site.", "HSE06": 1.96, "DD-r²SCAN": 2.15, "HISS": 2.13, "r²SCAN": 1.9}], "agreement": {"margin": 0.03, "all methods": {"on_each_member's_sign": {"disagree": 0}, "on_each_pair's_order": {"disagree": 0}}, "DD-r²SCAN against HSE06": {"on_each_member's_sign": {"disagree": 0}, "on_each_pair's_order": {"disagree": 0}, "mean_difference": 0.23, "mean_absolute_difference_as_percent_of_the_mean_size": 12.9, "mean_absolute_difference_in_changes_between_members_as_percent_of_their_mean_size": 19.7}, "HISS against HSE06": {"on_each_member's_sign": {"disagree": 0}, "on_each_pair's_order": {"disagree": 0}, "mean_difference": 0.207, "mean_absolute_difference_as_percent_of_the_mean_size": 11.6, "mean_absolute_difference_in_changes_between_members_as_percent_of_their_mean_size": 27.9}, "r²SCAN against HSE06": {"on_each_member's_sign": {"disagree": 0}, "on_each_pair's_order": {"disagree": 0}, "mean_difference": -0.243, "mean_absolute_difference_as_percent_of_the_mean_size": 13.7, "mean_absolute_difference_in_changes_between_members_as_percent_of_their_mean_size": 96.7}}}, {"quantity": "the classical barrier to capturing an electron, in eV, where the level is in the gap and the curves give one under 2.5", "methods_and_checks": ["DFT, in supercells of 120 to 224 sites, with the screened hybrid HSE06, r²SCAN with 1/ε∞ of exact exchange (DD-r²SCAN), the middle-range hybrid HISS and plain r²SCAN. Each has its own band edges and its own curves, along the line between the two charges' minima. A small v is a vacancy. These missed their lab check: half of 16 in HSE06 were 0.12 to 2.3 eV where the measured activation energy is under 0.09, so a high one doesn't show that the real capture is slow."], "members": [{"member": "(+3/+2)", "note": "Its own record has further notes. HSE06's is over 2.5."}, {"member": "(0/-1)"}, {"member": "(-2/-3)", "note": "Its own record has further notes. In C_Al–Ca_Al(-2), C has left its site. In C_Al–Ca_Al(-3), C has left its site.", "HSE06": 0.0, "HISS": 0.05, "r²SCAN": 0.0}]}, {"quantity": "the classical barrier to capturing a hole, in eV, where the level is in the gap and the curves give one under 2.5", "methods_and_checks": ["DFT, in supercells of 120 to 224 sites, with the screened hybrid HSE06, r²SCAN with 1/ε∞ of exact exchange (DD-r²SCAN), the middle-range hybrid HISS and plain r²SCAN. Each has its own band edges and its own curves, along the line between the two charges' minima. A small v is a vacancy. These missed their lab check: half of 16 in HSE06 were 0.12 to 2.3 eV where the measured activation energy is under 0.09, so a high one doesn't show that the real capture is slow."], "members": [{"member": "(+3/+2)", "note": "Its own record has further notes.", "DD-r²SCAN": 0.04}, {"member": "(0/-1)"}, {"member": "(-2/-3)", "note": "Its own record has further notes. In C_Al–Ca_Al(-2), C has left its site. In C_Al–Ca_Al(-3), C has left its site. HSE06's is over 2.5."}]}]}